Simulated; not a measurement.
{"formula": "Cs3TbF6", "space_group": "Fm-3m", "property": "band gap under pressure", "method": {"name": "r²SCAN, from cells of slightly less and more volume with the shape and atoms relaxed, at 0 K", "program": "our DFT code", "known_error": "In our tests of r²SCAN on nine mostly stiff crystals without moments, the gap's dE/d ln V was on average 1.0 eV from the measured one and its dE/dP 7 meV per GPa, though a soft crystal's error per GPa can be many times that; none of those tests used our PAW files with 4f in the core."}, "notes": ["With 4f held in the core, the band edges are those of the other electrons, and the real crystal may have a 4f level between them.", "The remaining notes are on the crystal's structure and ground state.", "A real form can lie above another if it is made at high pressure or temperature. DFT can also misrank two forms, as r²SCAN puts rutile above anatase, and hcp Co above bcc.", "Tb is calculated as trivalent, with its 4f electrons held in the core, so their moment and levels are left out. Its PAW file is pslibrary's, regenerated with an added f projector that was set by agreement with VASP.", "Tb's filled 4f level can really lie above the anions' bands, and narrow the gap greatly.", "The gap in r²SCAN is usually too narrow, unless a real 4f level lies inside it."], "caution": "Some of these results are doubtful; see the notes after them.", "values": {"gap_slope_with_pressure_meV_per_GPa": 52.9, "gap_slope_with_log_volume_eV": -1.56, "least_direct_gap_slope_with_log_volume_eV": -1.66, "hydrostatic_bulk_modulus_GPa": 29.5}, "structure": {"cell": {"a": 9.96}, "sites": [["Cs", "4a", 0, 0, 0], ["Cs", "8c", 0.25, 0.25, 0.25], ["Tb", "4b", 0.5, 0.5, 0.5], ["F", "24e", 0.2812, 0, 0]], "relaxed_in": "r²SCAN", "starting_structure": "a calculated one from the Materials Project"}, "ground_state": {"method": "r²SCAN", "program": "our DFT code", "energy_above_hull_meV_per_atom": 38, "band_gap_eV": 6.55, "magnetic_order_without_4f_moments": "none"}, "notes_on_the_results": {"notes": ["With 2% less and more volume (steps of 0.02 in ln V), and the shape and atoms relaxed, the pressure changes by +0.62 and −0.55 GPa, which is a bulk modulus of 29.5 GPa.", "The r²SCAN gap changes by +30 meV when squeezed and by −33 meV when stretched, so dE/d ln V is −1.56 eV and dE/dP is 52.9 meV per GPa.", "The least direct gap changes by +31 meV when squeezed and by −35 meV when stretched, so its dE/d ln V is −1.66 eV and its dE/dP is 56.4 meV per GPa.", "Its elastic constants didn't settle whether the structure is mechanically stable, and these results are for it with its symmetry kept.", "The remaining notes are on the crystal's structure and ground state.", "The crystal lies 38 meV per atom above another structure of this formula, one from OQMD in space group P2_1/c."]}, "run_times": {"this_property": ["Our DFT code, r²SCAN relaxation in a fixed cell, 3 runs (10 atoms, 6×6×6 k-mesh): from 13 s (1 step) to 20 s (3 steps) on 4 vCPUs (AMD EPYC), summing to 50 s.", "Our DFT code, r²SCAN single point with band energies, 3 runs (10 atoms, 4×4×4 k-mesh): from 7 s to 9 s (both of those: bands at 8 k-points) on 4 vCPUs (AMD EPYC), summing to 25 s.", "Together these used 5.0 vCPU-minutes."]}}